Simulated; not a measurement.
{"formula": "TlAuHfTe3", "space_group": "P2_1/m", "property": "relaxed structure and formation energy", "method": {"name": "r²SCAN+rVV10", "program": "our DFT code"}, "notes": ["A learned potential took the relaxation's first steps, and DFT finished it. No distortion of lower symmetry was looked for, except any that an order of spins or orbitals brings, so the crystal may be unstable against one.", "The values with spin–orbit coupling rest on a further run, with no atom moved. All the others leave it out. In our tests on six compounds, our DFT code and VASP differed by 0.01 eV per atom on average in the coupling's effect on the formation energy.", "The hull is built from a list of measured and predicted phases of these elements, in the same method. Most of those were relaxed by a learned potential and then loosely by DFT, which in a few left the potential's cell as it was.", "In our tests the cohesive energies of 22 transition metals missed by 0.4 eV per atom on average, and a compound carries its elements' errors in proportion.", "Without spin–orbit coupling, which lowers free atoms of Tl, Pb, Bi and Po, the cohesive energy is too high.", "A label such as Te1 counts that element's sites, in the structure's order.", "Our list of phases has no other structure of this formula, so none was compared.", "Its two gaps alone don't show whether spin–orbit coupling has inverted the bands.", "Without spin–orbit coupling, a narrow gap in r²SCAN+rVV10 of a compound of Sb, Te, Hg or Tl can be too wide as well as too narrow.", "With spin–orbit coupling a gap in r²SCAN+rVV10 is usually too narrow, unless the bands are inverted, so it needn't be nearer the real one than the gap without."], "caution": "Some of these results are doubtful; see the notes after them.", "structure": {"cell": {"a": 8.562, "b": 4.118, "c": 10.589, "beta": 110.67}, "sites": [["Tl", "2e", 0.2322, 0.25, 0.2112], ["Au", "2e", 0.4193, 0.25, 0.8925], ["Hf", "2e", 0.7944, 0.25, 0.3241], ["Te", "2e", 0.4236, 0.25, 0.6375], ["Te", "2e", 0.7758, 0.25, 0.0529], ["Te", "2e", 0.9454, 0.25, 0.6241]], "relaxed_in": "r²SCAN+rVV10", "before_relaxation": {"source": "a calculated one from the Alexandria database", "space_group": "P2_1/m", "cell": {"a": 8.714, "b": 4.157, "c": 10.811, "beta": 111.49}, "sites": [["Tl", "2e", 0.227, 0.25, 0.214], ["Au", "2e", 0.4152, 0.25, 0.8916], ["Hf", "2e", 0.7943, 0.25, 0.322], ["Te", "2e", 0.4202, 0.25, 0.6399], ["Te", "2e", 0.7745, 0.25, 0.054], ["Te", "2e", 0.9467, 0.25, 0.6203]]}}, "values": {"formation_energy_eV_per_atom": -0.6, "energy_above_hull_meV_per_atom": 0, "cohesive_energy_eV_per_atom": 3.99, "band_gap_eV": 0.49, "gap_is_direct": false, "least_direct_gap_eV": 0.54, "density_g_per_cm3": 9.15, "volume_Å3_per_atom": 29.11, "magnetic_order": "none", "formation_energy_with_spin_orbit_eV_per_atom": -0.571, "band_gap_with_spin_orbit_eV": 0.32, "least_direct_gap_with_spin_orbit_eV": 0.45, "dimensions_of_bonding": 3, "is_polar": false, "nearest_neighbours_Å": {"Au–Te": 2.71, "Hf–Te": 2.82, "Tl–Te": 3.39}, "neighbours": {"Tl": "7 Te at 3.39 to 3.67 Å [1 more Te at 4.22 Å]", "Au": "4 Te (1 at 2.71, 2 at 2.84 and 1 at 2.92 Å), 2 Au at 3.02 Å and 2 Hf at 3.14 Å [AuTe₄ tetrahedron, angles 93 to 117°]", "Hf": "6 Te at 2.82 to 2.98 Å and 2 Au at 3.14 Å [HfTe₆ octahedron, angles 78 to 110°]", "Te1": "1 Au at 2.71 Å, 2 Hf at 2.90 Å and 2 Tl at 3.49 Å", "Te2": "1 Hf at 2.82 Å, 3 Au (2 at 2.84 and 1 at 2.92 Å) and 3 Tl (2 at 3.45 and 1 at 3.67 Å)", "Te3": "3 Hf (2 at 2.94 and 1 at 2.98 Å) and 2 Tl at 3.39 Å"}, "lowest_mixture_of_other_formulas": [{"formula": "HfTe2", "space_group": "P-3m1", "share_of_atoms": 0.438, "formation_energy_eV_per_atom": -0.981, "structure_is_from": "the Materials Project"}, {"formula": "Tl2Au4Te3", "space_group": "Pmmn", "share_of_atoms": 0.375, "formation_energy_eV_per_atom": -0.164, "structure_is_by_analogy": true}, {"formula": "Tl4HfTe4", "space_group": "R-3", "share_of_atoms": 0.188, "formation_energy_eV_per_atom": -0.567, "structure_is_from": "the Materials Project"}], "energy_above_that_mixture_meV_per_atom": -3}, "notes_on_the_results": {"notes": ["With a gap as narrow as this crystal's, r²SCAN+rVV10 can put the wrong valley lowest, as it does in Ge.", "Through its 7 Te, Tl shares faces with 2 Tl and 1 Hf, edges with 2 Tl, 3 Au and 1 Hf, and corners with 5 Au and 8 Hf. Through its 4 Te, Au shares edges with 3 Tl, 2 Au and 2 Hf, and corners with 5 Tl, 2 Au (Au–Te–Au 93°) and 1 Hf. Through its 6 Te, Hf shares a face with 1 Tl, edges with 1 Tl, 2 Au and 4 Hf, and corners with 8 Tl and 1 Au.", "The formation energy is relative to hcp Tl, fcc Au, hcp Hf and trigonal Te.", "No moments survive from a start with parallel spins.", "The band gap is indirect, from Γ to a point near k = (0.1, 0, 0.19). At their nearest, the two edges' k-points lie 0.17 Å⁻¹ apart. The least direct gap lies at a point near k = (0.03, 0, 0.17). Here k is in the reciprocal axes of the conventional cell."], "on_the_method": {"known_error": "On compounds with a large volume per atom in our tests, it missed measured formation enthalpies by 0.06 eV per atom and volumes by 1.7% on average. Its competing phases and elements may have used any of our builds. Put on one zero, their energies agreed within 0.13 meV per atom in nine of ten, but about one magnetic run in fifty ended in another state."}}, "run_times": {"relaxation_and_ground_state": ["The learned potential PET-MAD, first guess at the structure, which DFT may not use (12 atoms): 15 s on 4 vCPUs (AMD EPYC).", "Our DFT code, r²SCAN+rVV10 single point, 2 runs (12 atoms): 15 s (36 k-points) and 28 s (30 k-points, spin-polarised) on 4 vCPUs (Intel Xeon).", "Our DFT code, r²SCAN+rVV10 single point (12 atoms, 144 k-points): 7 s on 16 vCPUs (AMD EPYC).", "Our DFT code, r²SCAN+rVV10 relaxation, 2 runs (12 atoms): 15 s (120 k-points, 2 steps) and 29 s (60 k-points, 8 steps) on 16 vCPUs (Intel Xeon).", "Our DFT code, r²SCAN+rVV10 single point with band energies, 3 runs (12 atoms, 60 k-points): from 10 s (bands at 47 k-points) to 22 s (bands at 120 k-points) on 16 vCPUs (Intel Xeon), summing to 43 s.", "Our DFT code, r²SCAN+rVV10+SOC single point with band energies, 2 runs (12 atoms, 36 k-points): 25 s (bands at 15 k-points) and 31 s (with a search for the band edges over many further k-points) on 16 vCPUs (Intel Xeon).", "Together these used 44 vCPU-minutes."]}}